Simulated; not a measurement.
{"formula": "V2Ag3Sb4", "space_group": "P6_3/mmc", "property": "Mössbauer parameters", "of": {"nucleus": "121Sb"}, "method": {"name": "r²SCAN", "program": "dft", "known_error": "In our tests its isomer shifts missed 16 measured ones by 0.5 mm/s on average, and its quadrupole couplings missed 83 measured ones of various elements, three of them Sb's, by 10% in the median."}, "notes": ["The parameters are for atoms at rest. Velocities are for the γ ray of 37.13 keV. The coupling is eQVzz, for the ground level's tabulated quadrupole moment Q of −543 mb (Stone, IAEA, INDC(NDS)-0833, 2021). A site's number counts its element's sites in the structure's order.", "The hyperfine field rests on the calculated magnetic order, leaves out its orbital and dipolar parts, and isn't given as a value. At Sb in Pd₂MnSb it was 15% too large (Phys. Rev. C 13, OSTI 7362589).", "The isomer shift is against InSb, from the density at the nucleus by a straight line that is fitted to the measured shifts of 16 sites. In our tests that line put InSb itself at +0.47 mm/s, and not at zero. How well it ranks similar crystals hasn't been tested.", "Spin–orbit coupling is left out, which can move the gradients at and beside Sb. In our tests it moved some heavy elements' by next to nothing, and Bi's in Bi₂Se₃ by over half.", "The gradients are those of the magnetic state, whose order, uneven filling of the orbitals or slight distortion can give a site a gradient or an asymmetry that the structure's symmetry forbids.", "Where the asymmetry is near 1, the signs and Vzz's axis say little.", "A range runs over a site's atoms, which the magnetic state makes differ.", "The remaining notes are on the crystal's structure and ground state.", "r²SCAN can give a metal moments that are too large, or that the real one lacks, and can choose the wrong order."], "caution": "Some of these results are doubtful; see the notes after them.", "structure": {"cell": {"a": 8.879, "c": 5.604}, "sites": [["V", "2a", 0, 0, 0], ["V", "2c", "1/3", "2/3", 0.25], ["Ag", "6g", 0.5, 0, 0], ["Sb", "2d", "1/3", "2/3", 0.75], ["Sb", "6h", 0.1533, 0.3066, 0.25]], "relaxed_in": "r²SCAN", "starting_structure": "a guess, made by putting other elements into another crystal's structure, and relaxing or resizing it with learned potentials"}, "values": {"sites": {"Sb1": {"isomer_shift_mm_per_s": {"from": -0.21, "to": -0.11}, "quadrupole_coupling_mm_per_s": {"from": 11.3, "to": 11.68}, "Vzz_1e21_V_per_m2": {"from": -26.6, "to": -25.8}, "asymmetry": 0, "Vzz_axis": "along c (towards a neighbouring V)", "contact_hyperfine_field_T": null}, "Sb2": {"isomer_shift_mm_per_s": -0.42, "quadrupole_coupling_mm_per_s": 13.04, "Vzz_1e21_V_per_m2": 29.7, "asymmetry": {"from": 0.95, "to": 0.99}, "contact_hyperfine_field_T": null}}, "mean_isomer_shift_mm_per_s": -0.36}, "ground_state": {"method": "r²SCAN", "program": "dft", "energy_above_hull_meV_per_atom": 71, "magnetic_order": "ferrimagnetic"}, "notes_on_the_results": {"notes": ["At Sb1 the calculation gives a contact hyperfine field of size 0.6 to 1.8 T.", "At Sb2 the asymmetry is so near 1 that the quadrupole coupling and Vzz have no sign.", "At Sb2 the calculation gives a contact hyperfine field of size 14.5 to 15.5 T.", "By Löwdin's projections, Sb1's valence shell holds 1.74 s and 3.79 p electrons, of which the p orbital along the axis of Vzz holds 1.37 electrons, and the two across it 1.21 each on average; Sb2's valence shell holds 1.72 s and 3.64 p electrons, of which the p orbital along the axis of Vzz holds 1.09 electrons, and the two across it 1.28 each on average. These counts move charge from anions to cations, so they compare only between sites with like neighbours, and to about 0.03 electron. In our tests an imbalance of under 0.2 electron followed the gradient poorly. In a few test crystals an s electron was worth about −19 mm/s of shift, and a p electron +1.", "The remaining notes are on the crystal's structure and ground state.", "In its magnetic order, a distortion shifts atoms by up to 0.02 Å, which is averaged out in the structure that is given."]}, "run_times": {"this_property": ["r²SCAN single point with electric field gradients, 2 runs (36 atoms, spin-polarised): 2.5 min (100 k-points) and 4.5 min (144 k-points) on 16 vCPUs (Intel Xeon).", "r²SCAN single point (36 atoms, 144 k-points, spin-polarised): 4.8 min on 16 vCPUs (Intel Xeon).", "Together these used 3.1 vCPU-hours."]}}